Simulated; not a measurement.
{"formula": "Sr3CoIrO6", "space_group": "C2/c", "property": "refractive index and optical absorption", "method": {"name": "r²SCAN+U by independent particles, moved to HSE06's gap, without excitons, local fields, phonons or spin–orbit coupling", "program": "dft", "known_error": "We have no test on magnets, and in our tests on 54 other crystals with direct gaps over 1.2 eV, it missed the refractive index measured below the gap by 3% on average."}, "notes": ["Spin–orbit coupling, which is left out, may change the gap and this spectrum.", "The onsets share the error of HSE06's gap. In our tests on 44 magnetic insulators of 3d metals, HSE06 missed the measured gap, mostly an edge of absorption, by 0.7 eV on average, and was usually too wide.", "Coordinates of k are in the reciprocal axes of the conventional cell.", "The remaining notes are on the crystal's structure and ground state.", "The ground state's two gaps alone don't show whether spin–orbit coupling has inverted the bands.", "The magnetic orders were compared without spin–orbit coupling, which is strong on Ir, and can change which is lowest.", "r²SCAN+U can choose the wrong magnetic order, or give one to a crystal that really has none.", "With a U, an order of the d orbitals can distort a crystal far more than it really does."], "caution": "Some of these results are doubtful; see the notes after them.", "values": {"refractive_index_at_long_wavelengths": 2.17, "electronic_permittivity": 4.7, "refractive_index_at_589_nm": 1.92, "refractive_index_at_589_nm_by_polarisation": {"at 30° from c": 1.67, "along b": 1.9, "at 33° from a": 2.18}, "birefringence_at_long_wavelengths": 0.201, "birefringence_at_589_nm": 0.507, "abbe_number": null, "onset_of_direct_absorption_at_1_per_μm_eV": 1.83, "onset_above_band_gap_eV": 0.09, "onset_of_direct_absorption_at_10_per_μm_eV": 1.92, "direct_absorption_at_589_nm_per_μm": 16, "efficiency_of_an_ideal_solar_cell_0.5_μm_thick_by_direct_absorption_percent": 16.5}, "structure": {"cell": {"a": 9.39, "b": 9.62, "c": 6.605, "beta": 93.19}, "sites": [["Sr", "4e", 0, 0.113, 0.25], ["Sr", "8f", 0.1822, 0.4308, 0.3826], ["Co", "4e", 0, 0.7436, 0.25], ["Ir", "4c", 0.25, 0.25, 0], ["O", "8f", 0.0564, 0.3453, 0.0289], ["O", "8f", 0.1267, 0.0889, 0.9073], ["O", "8f", 0.2289, 0.3189, 0.7141]], "relaxed_in": "r²SCAN+U (U = 2.3 eV on Co)", "starting_structure": "a calculated one from the Materials Cloud three-dimensional crystals database, as copied in the data set Massive Atomic Diversity"}, "ground_state": {"method": "r²SCAN+U", "program": "dft", "energy_above_hull_meV_per_atom": 0, "magnetic_order": "ferromagnetic", "kind_of_order_is_decided_in_this_method": false}, "notes_on_the_results": {"notes": ["Every transition is moved up by 1.30 eV, which makes the least direct gap 1.74 eV, as in HSE06. That is also its band gap.", "The transition across r²SCAN+U's least direct gap, at a point near k = (0, 1, 0.17), is forbidden or nearly so: its Kane energy 2|p|²/m is under 0.01 eV. No transition at that point up to 3.0 eV higher has a mean Kane energy of 1 eV.", "Some polarisation reaches 1 per μm at 1.79 eV, and at 1.88 eV all of them do, a spread of 0.09 eV. The first polarisation lies along b and the last at 6° from a, 90° apart.", "Up to 9 eV, the mean ε₂, smoothed, has 5 peaks, of which the lowest in energy and the most prominent are 3.1 at 2.0 eV, 1.9 at 3.2 eV, 1.6 at 5.3 eV and 5.7 at 7.5 eV.", "Light of 589 nm lies above the direct gap, so the index there is the real part of a complex one, which we haven't tested and which can change fast with the wavelength. The mean index doesn't rise from 656 nm to 486, where it is 2.83 and 2.06, so it has no Abbe number.", "Sunlight (AM1.5G) offers 21.3 mA/cm² above the band gap of 1.74 eV, of which a film 500 nm thick on a mirror, with no reflection at its front, absorbs 12.6. With only the radiative loss of a perfect absorber with that gap, a film's efficiency would be 16.5%. That is as uncertain as the absorption near the edge.", "The shift exceeds the gap that it corrects, so the strength of the absorption near the edge is uncertain. Where that absorption is strong, the index is uncertain too, even at long wavelengths. In a magnet one shift for all transitions is crude, and those within an ion's own shell, which colour many such crystals, are missing. If p, d or f levels of Ir form a band edge, spin–orbit coupling mixes them, which can brighten a weak or forbidden transition, though not one that parity forbids, and can shrink the spread between polarisations.", "HSE06 can hold up moments and open a false gap in a compound of a 4d or 5d metal that is really a metal, as many ruthenates and molybdates are.", "The remaining notes are on the crystal's structure and ground state.", "The crystal's relaxation began in space group R-3c with 22 atoms in the primitive cell, and didn't keep that symmetry.", "The magnetic order is undecided, since the lowest states are too close to rank with confidence.", "The crystal has moments on Ir, which has no U, and in our tests on such compounds the gap in r²SCAN+U was typically a third of HSE06's."]}, "run_times": {"this_property": ["HSE06 single point with band energies (22 atoms, 30 k-points, bands at 5 k-points, spin-polarised): 78 s on 16 vCPUs (AMD EPYC).", "r²SCAN+U single point with independent-particle optics, 2 runs (22 atoms, 128 k-points, spin-polarised): 71 s (1 k-point for the optics, 76 empty bands) and 19 min (115 empty bands) on 16 vCPUs (AMD EPYC).", "Together these used 5.7 vCPU-hours."]}}